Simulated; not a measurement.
{"formula": "Sr6Si2NBr", "space_group": "Fm-3m", "property": "spin–orbit splittings at the band edges", "method": {"name": "r²SCAN with spin–orbit coupling", "program": "dft", "known_error": "In our tests on 11 semiconductors with no atom heavier than tellurium, r²SCAN's split-off energies were typically 5% under the measured ones (in Carrier and Wei, arXiv:cond-mat/0403409), while its gaps are usually too narrow, and its spin splittings have had only one test against measurement (Sakano et al., arXiv:1205.3005)."}, "notes": ["The bands, and so the gap, were made self-consistent with spin–orbit coupling, with no atom moved.", "The crystal has an inversion, which with time reversal keeps every level twofold, so no band's spins are split."], "caution": "The crystal's structure or ground state is in some doubt; see the notes after the results.", "values": {"r²SCAN_gap_without_the_coupling_eV": 0.31, "r²SCAN_gap_with_the_coupling_eV": 0.3, "valence_top_at": "Γ", "conduction_bottom_at": "Γ", "valence_split_off_energy_eV": 0.045, "valence_spin_splitting_meV": 0, "valence_spin_splitting_coefficient_α_eV_Å": 0, "conduction_spin_splitting_meV": 0, "conduction_spin_splitting_coefficient_α_eV_Å": 0}, "structure": {"cell": {"a": 10.761}, "sites": [["Sr", "24e", 0.2305, 0, 0], ["Si", "8c", 0.25, 0.25, 0.25], ["N", "4a", 0, 0, 0], ["Br", "4b", 0.5, 0.5, 0.5]], "relaxed_in": "r²SCAN+rVV10", "starting_structure": "a guess, made by putting other elements into a known structure and scaling its cell"}, "ground_state": {"method": "r²SCAN+rVV10", "program": "dft", "energy_above_hull_meV_per_atom": 224, "magnetic_order": "none"}, "notes_on_the_results": {"notes": ["Without the coupling, the valence edge at Γ is a threefold level. With it, the edge there is fourfold, counting spins, and a twofold level lies 45 meV lower, which is the split-off energy.", "Without the coupling, the conduction edge isn't a threefold level that lies clear of the other bands, so it gets no split-off energy.", "The remaining notes are on the crystal's structure and ground state.", "In r²SCAN+rVV10, a gap as narrow as this crystal's is often half the real one, or less."]}, "run_times": {"this_property": ["r²SCAN single point, 2 runs (10 atoms): 5 s (3×3×3 k-mesh) and 6 s (5×5×5 k-mesh) on 4 vCPUs (Intel Xeon).", "r²SCAN single point with band energies, 4 runs (10 atoms, 4×4×4 k-mesh): from 6 s (bands at 2 k-points) to 23 s (bands at 32 k-points) on 4 vCPUs (Intel Xeon), summing to 42 s.", "r²SCAN+SOC single point with band energies (10 atoms, 4×4×4 k-mesh, with a search for the band edges over many further k-points): 10 s on 16 vCPUs (Intel Xeon).", "Together these used 6.2 vCPU-minutes."]}}